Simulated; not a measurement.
{"formula": "La2YGe2", "space_group": "P4/mbm", "property": "magnetic moments under pressure", "method": {"name": "r²SCAN, from cells of slightly less and more volume with the shape and atoms relaxed, at 0 K", "program": "dft", "known_error": "In our tests of r²SCAN on three strongly magnetic metals, the net moment's fall with pressure was within 12% of the measured one in two of them, but three times too small in YFe₂, and in 29 crystals whose d ln m/d ln V was 1 or more, another meta-GGA found no magnetic order in half, and typically differed by a factor of two in the rest."}, "notes": ["The remaining notes are on the crystal's structure and ground state.", "r²SCAN can give a metal moments that are too large, or that the real one lacks, and can choose the wrong order."], "caution": "The crystal's structure or ground state is in some doubt; see the notes after the results.", "structure": {"cell": {"a": 8.15, "c": 4.227}, "sites": [["La", "4g", 0.1386, 0.6386, 0], ["Y", "2b", 0, 0, 0.5], ["Ge", "4h", 0.3327, 0.8327, 0.5]], "relaxed_in": "r²SCAN", "starting_structure": "a calculated one from the Alexandria database"}, "values": {"log_moment_slope_with_log_volume": 0.11, "hydrostatic_bulk_modulus_GPa": 62.6}, "ground_state": {"method": "r²SCAN", "program": "dft", "energy_above_hull_meV_per_atom": 39, "magnetic_order": "ferromagnetic", "kind_of_order_is_decided_in_this_method": false}, "notes_on_the_results": {"notes": ["With 2% less and more volume (steps of 0.02 in ln V), and the shape and atoms relaxed, in the same magnetic order, the pressure changes by +1.30 and −1.20 GPa, which is a bulk modulus of 62.6 GPa. Each 1% of volume changes a by 0.32% and c by 0.35%.", "The integral of the spin density's size, which is 0.20 μB per atom, changes by −0.29% when squeezed and by +0.14% when stretched, so d ln m/d ln V is 0.11. The net moment changes by −0.004 and +0.003 μB per formula unit.", "The remaining notes are on the crystal's structure and ground state.", "The magnetic order is undecided, since the lowest states are too close to rank with confidence."]}, "run_times": {"this_property": ["r²SCAN relaxation in a fixed cell, 5 runs (10 atoms, 288 k-points, spin-polarised): from 18 s (1 step) to 37 s (4 steps) on 16 vCPUs (AMD EPYC), summing to 2.0 min."]}}